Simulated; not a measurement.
{"fragment": "N(CH3)3", "formula": "C3H9N", "face": "NiAl(100)", "about": "Part of a network of reactions for the thermal atomic layer deposition of NiAl on itself. The slab was cut from the crystal at rev-vdW-DF2's lattice (a = 2.881 Å), and is 8.6 Å thick, with its lowest 57% of atoms held and Al outermost. In rev-vdW-DF2 its surface energy is 26% above that of the lowest face that was tried, (110), at chemical potentials midway between those of the film's equilibria with its two neighbouring solids. In rev-vdW-DF2's tests of this slab with Cl, CO and an adatom, a finer k-mesh than the energies' moved an energy of adsorption by up to 0.02 eV (1.4%), a wider cell (where the site was the same) by 0.007 eV (0.4%), and more held layers by 0.03 eV (1.9%), where the percentages are of those energies' mean size.", "method": "Plane-wave PAW DFT. rev-vdW-DF2 made the structures and vibrations, from starts that learned potentials proposed, and r²SCAN+rVV10, optB88-vdW and RPBE are single points on those structures. optB88-vdW is close kin to rev-vdW-DF2, so their agreement shows little, and RPBE has no dispersion, so it binds large fragments too weakly. A star marks what is adsorbed. Each fragment is alone in its cell on a clean face, where a film that grows is crowded and rough. Energies are electronic, with no zero-point energy unless they say so. The slab is Al48Ni36, with its lowest 48 atoms held, in a cell of 1.00 nm² by 25 Å, with a dipole correction. Its k-mesh is 2×2 shifted for structures and 3×3 shifted for energies, which are extrapolated from a Gaussian smearing of 0.2 eV. Each energy had a search for lower electronic states. rev-vdW-DF2's also tested for a magnet, and the other methods have spin only where it found one. Free molecules and solids were relaxed in rev-vdW-DF2 too, in cells and meshes of their own, and each method has one cutoff for them and the slab. Atoms count as bonded within 1.22 times the sum of their covalent radii plus 0.1 Å, and hollows of different stacking aren't told apart. Wavenumbers are with the slab held still, so by the reduced mass the stretch of a bond to one of its atoms is too low, by up to about half where that atom is much the lighter.", "search": "The learned potential PET-MAD relaxed 112 starts, which were made by docking it at random sites. It then tried 64 changes to the lowest. Another learned potential relaxed 144 more starts. DFT relaxed 2 of the proposed structures.", "known_errors": ["Against 9 binding energies of H, O and small molecules on Ru, Rh and Ir, derived from measurements, the mean absolute error was 0.33 eV (29% of the mean size) in rev-vdW-DF2, 0.49 (43%) in r²SCAN+rVV10, 0.33 (29%) in optB88-vdW and 0.29 (25%) in RPBE. In rev-vdW-DF2, all of them were too strong. RPBE's error is mostly that of NH₃ and two alkanes, which it binds too weakly or not at all. In rev-vdW-DF2, 7 differences between them of over 0.2 eV (0.61 on average) were 25% off, and 100% had the right sign. So rev-vdW-DF2 missed our pass mark (0.2 eV and 25%, with differences under 50% off and 85% right in sign). Trends between faces are barely tested. No measured case had a halogen, a precursor or a large ligand, or was on Mo or a compound.", "A random 75 early fragments were searched again, about three times as hard and from another seed. In rev-vdW-DF2 that found a state over 0.1 eV lower (3% of a mean formation energy) in 6 of them, by at most 0.8 eV. The larger ones among them had had about 50 to 65 starts on PET-MAD, where later ones have 112."], "adsorption_energy_eV": {"reaction": "N(CH3)3(g) → N(CH3)3*", "rev-vdW-DF2": -1.19, "r²SCAN+rVV10": -1.28, "optB88-vdW": -1.25, "RPBE": -0.35, "range": "0.93 eV, 91% of their mean size (0.09 eV without RPBE)", "signs": "agree"}, "formation_energy_eV": {"reaction": "3 CH4(g) + NH3(g) → N(CH3)3* + 3 H2(g)", "rev-vdW-DF2": 1.43, "r²SCAN+rVV10": 1.68, "optB88-vdW": 1.37, "RPBE": 2.82, "range": "1.45 eV, 79% of their mean size (0.31 eV without RPBE)", "signs": "agree"}, "desorption": {"about": "Whole, by detailed balance with an ideal gas, assuming that every collision sticks with no barrier, on 15 sites a nm². It may react sooner. The adsorbate's atoms vibrate harmonically on a rigid slab, with imaginary modes and those under 50 cm⁻¹ raised to that, which understates the entropy of what is loosely bound.", "°C": [200, 300, 400], "rev-vdW-DF2_zero_point_change_on_adsorbing_eV": 0.07, "free_energy_of_adsorption_at_10_Pa_eV": {"rev-vdW-DF2": [0.12, 0.37, 0.62], "r²SCAN+rVV10": [0.02, 0.28, 0.53], "optB88-vdW": [0.06, 0.31, 0.56]}, "log10_rate_constant_per_s": {"rev-vdW-DF2": [5.3, 7.2, 8.6], "r²SCAN+rVV10": [4.3, 6.4, 7.9], "optB88-vdW": [4.6, 6.7, 8.2], "range": [1.0, 0.8, 0.7]}, "unbound_at_this_structure_or_too_weakly_bound_for_a_rate_in": ["RPBE"]}, "in_rev-vdW-DF2": {"bonded": "N to 1 Al", "bonds_to_the_slab_Å": {"N5–Al(s)": [2.19]}, "own_bonds_Å": {"C1–N5": 1.49, "N5–C6": 1.49, "N5–C10": 1.49}, "bader_charge_e": -0.17, "bader_charges_e": {"C1": 0.27, "N5": -1.11, "C6": 0.27, "C10": 0.27}, "work_function_eV": {"clean": 4.22, "with_it": 3.15}, "largest_move_of_a_slab_atom_Å": 0.21, "wavenumbers_cm-1": "43 78 86 162 215 224 267 327 332 417 418 491 802 971 971 1027 1077 1078 1200 1215 1218 1380 1382 1414 1415 1419 1424 1439 1444 1451 2903 2905 2911 2977 2978 2982 3007 3010 3011", "structure_Å": "C1 0.00 0.00 2.91; H2 0.01 -0.01 4.02; H3 0.04 1.04 2.56; H4 -0.92 -0.48 2.56; N5 1.18 -0.75 2.39; C6 1.12 -2.13 2.94; H7 1.12 -2.09 4.04; H8 0.19 -2.62 2.60; H9 1.98 -2.71 2.59; C10 2.40 -0.10 2.94; H11 2.37 -0.12 4.04; H12 2.45 0.95 2.60; H13 3.29 -0.63 2.58; Al(s) 1.19 -0.76 0.20"}, "run_times": ["a search for a fragment's poses with the learned potential PET-MAD (97 atoms): 442 s on 16 vCPUs (AMD EPYC).", "relaxations with a learned potential, and not DFT (97 atoms): 6 s on one shared H100.", "rev-vdW-DF2 relaxation of a slab, 3 runs (84 to 97 atoms): 53 to 280 s each on 16 vCPUs (Intel Xeon).", "rev-vdW-DF2 single point on a slab, with a search for lower electronic states, 3 runs (84 to 97 atoms): 25 to 832 s each on 16 vCPUs (AMD EPYC, Intel Xeon).", "r²SCAN+rVV10 single point on a slab, with a search for lower electronic states, 2 runs (84 to 97 atoms): 174 to 214 s each on 16 vCPUs (AMD EPYC, Intel Xeon).", "optB88-vdW single point on a slab, with a search for lower electronic states, 2 runs (84 to 97 atoms): 37 to 91 s each on 16 vCPUs (AMD EPYC, Intel Xeon).", "RPBE single point on a slab, with a search for lower electronic states, 2 runs (84 to 97 atoms): 58 to 143 s each on 16 vCPUs (Intel Xeon).", "rev-vdW-DF2 force constants of an adsorbate by finite differences in the DFT code, 3 runs (97 atoms): 340 to 820 s each on 16 vCPUs (AMD EPYC, Intel Xeon)."]}